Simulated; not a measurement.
{"material": "Cu on GaSb(110)", "family": "semiconductors under one contact", "design": {"semiconductor": "GaSb", "face": "(110)", "contact": "Cu"}, "name": "Cu on GaSb(110)", "semiconductor": "GaSb", "semiconductor_face": "(110)", "contact": "Cu", "contact_structure": "fcc", "contact_space_group": "Fm-3m", "spin": "none, so any magnetic order is left out", "terminating_element": null, "segregated_element": null, "method": "Periodic cells of alternating semiconductor and contact, each with two interfaces and its own orientation of the contact, which takes the strain. The learned potential PET-MAD chose each cell's endings and arrangement. Our DFT code then relaxed all but the semiconductor's middle in r²SCAN (PAW, 480 eV). A barrier joins r²SCAN's Fermi level to the bulk's HSE06 band edges through the electrostatic potential in that middle, with spin–orbit coupling in the valence edge. It and the interface energy are means of the cell's two interfaces. The interface energy is against the bulk semiconductor and the strained contact, whose strain energy is the learned potential's, at the chemical potentials given, which are in the middle of any range that is left free, and against the pure element for any added atoms. That with no reservoir has each cell at the potentials that favour it least, of those that the two crystals allow. A relaxation has settled once its forces are under 0.12 eV/Å and the next step promises under 0.03 eV, or once they are under 0.35 eV/Å and two steps have gained under 0.03 eV.", "check_against_measurements": {"summary": "The calculated electron barriers were compared with 84 published values, for cleanly laid metals and a few silicides on 16 semiconductors, and their difference between two semiconductors under one contact was 0.42 eV off (root mean square), or 0.38 eV without two partly finished cases. Diamond, SiC, GaN and ZnO were then set aside, as their barriers had been 0.6 to 1.2 eV off in separate checks of changing the contact, and on the other eleven it was 0.30 eV off, against 0.58 eV for predicting none, with barriers that were 0.16 eV too low on average, and nearly 0.4 eV on ZnS, ZnTe and CdTe. The difference between two contacts on one III–V crystal was worse than predicting none, and so was that between two nitrides or other such compounds on Si or Ge. On Ge, counting a later comparison, six of the seven contacts that were calculated under 0.35 eV measure 0.49 to 0.60. The ordered alloys, InAs, GaSb, AlSb, AlP, BP, BAs, BeTe, CdSe, the polar faces of CdS, compound contacts on any of these but Si and Ge, hole barriers, interface energies and the effect of changing the face are unchecked.", "properties": {"electron barrier": {"bar": "missed, with an error in a change of 0.42 eV, against a bar of 0.40 and 1.50 for predicting no change, once two partly finished cases are counted", "least_change_taken_as_resolved": "0.45 eV"}}, "failed": {"a barrier's change between two contacts on one III–V crystal": "an error in a change of 0.22 eV, against a bar of 0.40 and 0.17 for predicting no change", "a barrier's change between two nitrides or other such compounds on Si or Ge": "an error in a change of 0.36 eV, against a bar of 0.40 and 0.26 for predicting no change"}}, "notes": ["every interface is clean and at 0 K; the search lets the outer 3 to 4 Å of each crystal mix, which for a reactive metal can take up most or all of the contact, as that may be only 11 Å thick", "the search is short and can miss the lowest arrangement, and the barriers have no image lowering or band bending", "the k-mesh is shifted to leave out the zone's centre, so states at a band's very edge aren't sampled; a negative barrier means that the Fermi level lies in the band, and its size is rough", "VASP supplied the band edges' small steps from the k-mesh to the true extrema, and the spin–orbit shift"], "caution": "Some of these results are doubtful; see the notes after them.", "electron_barrier_eV": 0.35, "hole_barrier_eV": 0.19, "hse06_band_gap_eV": 0.54, "interface_energy_J_per_m2": 0.86, "interface_energy_with_no_reservoir_J_per_m2": 0.86, "values_are": "means over the cells", "cells_without_a_result": 0, "barrier_standard_error_eV": 0.07, "barrier_standard_error_is": "from the 0.14 eV by which such a contact's cells usually scatter", "chemical_potentials_against_the_elements_eV": {"Ga": -0.23, "Sb": -0.23, "Cu": 0.0}, "cells": [{"contact_face": "(110)", "contact_strains_percent": [-1.0, -1.0], "area_angstrom2": 53.2, "formula": "Cu60Ga24Sb24", "electron_barrier_eV": 0.28, "hole_barrier_eV": 0.26, "interface_energy_J_per_m2": 0.73, "k_mesh": [4, 4, 1], "largest_force_eV_per_angstrom": 0.029, "relaxation_settled": true, "thickest_mixed_layer_angstrom": 0.0, "contact_atoms": 60, "contact_atoms_over_3.6_angstrom_from_the_semiconductors": 36, "structure_from_the_learned_potential": {"lattice_angstrom": [[4.336, 6.132, 0.0], [-4.336, 6.132, 0.0], [-1.453, 1.004, 38.594]], "species": ["Cu", "Cu", "Cu", "Cu", "Cu", "Cu", "Cu", "Cu", "Cu", "Cu", "Cu", "Cu", "Cu", "Cu", "Cu", "Cu", "Cu", "Cu", "Ga", "Ga", "Sb", "Sb", "Sb", "Sb", "Ga", "Ga", "Ga", "Ga", "Sb", "Sb", "Sb", "Sb", "Ga", "Ga", "Sb", "Sb", "Ga", "Ga", "Sb", "Sb", "Ga", "Ga", "Sb", "Sb", "Ga", "Ga", "Sb", "Sb", "Ga", "Ga", "Sb", "Sb", "Ga", "Ga", "Sb", "Sb", "Ga", "Ga", "Ga", "Ga", "Sb", "Sb", "Sb", "Sb", "Ga", "Ga", "Cu", "Cu", "Cu", "Cu", "Cu", "Cu", "Cu", "Cu", "Cu", "Cu", "Cu", "Cu", "Cu", "Cu", "Cu", "Cu", "Cu", "Cu", "Cu", "Cu", "Cu", "Cu", "Cu", "Cu", "Cu", "Cu", "Cu", "Cu", "Cu", "Cu", "Cu", "Cu", "Cu", "Cu", "Cu", "Cu", "Cu", "Cu", "Cu", "Cu", "Cu", "Cu"], "cartesian_positions_angstrom": [[1.133, 3.682, -16.13], [1.133, 9.814, -16.13], [2.572, 5.726, -16.104], [-1.764, 5.726, -16.104], [-0.304, 1.635, -16.087], [-0.304, 7.767, -16.087], [-2.469, 7.786, -14.855], [1.868, 7.786, -14.855], [-1.03, 3.692, -14.832], [-1.03, 9.824, -14.831], [0.405, 5.703, -14.83], [-3.932, 5.702, -14.83], [1.15, 3.686, -13.597], [1.151, 9.818, -13.597], [-1.764, 5.726, -13.53], [2.572, 5.726, -13.529], [-0.292, 1.64, -13.513], [-0.292, 7.772, -13.513], [0.348, 11.716, -12.252], [0.346, 5.583, -12.253], [-2.407, 7.892, -12.019], [1.929, 7.892, -12.019], [0.002, 10.745, -9.784], [0.002, 4.612, -9.783], [2.168, 3.089, -9.701], [-2.168, 3.089, -9.701], [0.001, 12.263, -7.594], [0.001, 6.132, -7.593], [2.172, 7.651, -7.58], [-2.165, 7.651, -7.579], [0.0, 10.731, -5.42], [0.0, 4.599, -5.42], [-2.168, 9.198, -5.42], [-2.168, 3.066, -5.42], [-2.168, 7.665, -3.252], [2.168, 7.665, -3.252], [0.0, 0.0, -3.252], [0.0, 6.132, -3.252], [0.0, 10.731, -1.084], [0.0, 4.599, -1.084], [-2.168, 9.198, -1.084], [-2.168, 3.066, -1.084], [-2.168, 7.665, 1.084], [2.168, 7.665, 1.084], [-4.336, 6.132, 1.084], [0.0, 6.132, 1.084], [0.0, 10.731, 3.252], [0.0, 4.599, 3.252], [2.168, 3.066, 3.252], [-2.168, 3.066, 3.252], [-2.168, 7.665, 5.42], [2.168, 7.665, 5.42], [-4.336, 6.132, 5.42], [0.0, 6.132, 5.42], [-0.003, 10.715, 7.579], [-0.003, 4.582, 7.578], [2.162, 9.196, 7.595], [-2.173, 9.196, 7.596], [-0.01, 6.152, 9.699], [4.326, 6.152, 9.7], [-2.176, 7.672, 9.785], [2.16, 7.673, 9.784], [-0.244, 10.946, 12.015], [-0.244, 4.815, 12.015], [2.511, 8.641, 12.254], [-1.826, 8.64, 12.255], [-2.466, 4.692, 13.512], [1.87, 4.692, 13.512], [0.398, 8.779, 13.532], [0.398, 2.647, 13.533], [3.313, 6.74, 13.594], [-1.022, 6.74, 13.595], [-3.203, 6.744, 14.828], [-1.77, 8.756, 14.83], [-1.77, 2.623, 14.83], [1.134, 6.744, 14.829], [-0.307, 10.838, 14.854], [-0.307, 4.705, 14.855], [-2.479, 4.686, 16.087], [1.857, 4.685, 16.087], [0.396, 8.777, 16.104], [0.396, 2.644, 16.104], [3.294, 6.733, 16.127], [-1.042, 6.733, 16.127], [-0.316, 4.684, 17.383], [1.125, 6.729, 17.381], [-1.772, 8.779, 17.386], [-1.772, 2.647, 17.385], [-0.315, 10.816, 17.383], [-3.211, 6.729, 17.381], [-1.044, 6.731, 18.662], [0.402, 8.771, 18.659], [1.848, 4.687, 18.655], [-2.488, 4.687, 18.655], [3.292, 6.731, 18.662], [0.402, 2.639, 18.659], [-1.766, 8.776, 19.94], [-0.32, 10.817, 19.93], [1.124, 6.728, 19.936], [-3.212, 6.728, 19.936], [-1.766, 2.644, 19.94], [-0.32, 4.684, 19.93], [1.848, 4.684, 21.212], [3.288, 6.733, 21.209], [0.408, 8.77, 21.21], [0.408, 2.638, 21.21], [-2.488, 4.684, 21.211], [-1.048, 6.733, 21.209]]}, "structure_relaxed_in_r2scan": {"lattice_angstrom": [[4.336, 6.132, 0.0], [-4.336, 6.132, 0.0], [-1.463, 0.976, 38.662]], "species": ["Cu", "Cu", "Cu", "Cu", "Cu", "Cu", "Cu", "Cu", "Cu", "Cu", "Cu", "Cu", "Cu", "Cu", "Cu", "Cu", "Cu", "Cu", "Ga", "Ga", "Sb", "Sb", "Sb", "Sb", "Ga", "Ga", "Ga", "Ga", "Sb", "Sb", "Sb", "Sb", "Ga", "Ga", "Sb", "Sb", "Ga", "Ga", "Sb", "Sb", "Ga", "Ga", "Sb", "Sb", "Ga", "Ga", "Sb", "Sb", "Ga", "Ga", "Sb", "Sb", "Ga", "Ga", "Sb", "Sb", "Ga", "Ga", "Ga", "Ga", "Sb", "Sb", "Sb", "Sb", "Ga", "Ga", "Cu", "Cu", "Cu", "Cu", "Cu", "Cu", "Cu", "Cu", "Cu", "Cu", "Cu", "Cu", "Cu", "Cu", "Cu", "Cu", "Cu", "Cu", "Cu", "Cu", "Cu", "Cu", "Cu", "Cu", "Cu", "Cu", "Cu", "Cu", "Cu", "Cu", "Cu", "Cu", "Cu", "Cu", "Cu", "Cu", "Cu", "Cu", "Cu", "Cu", "Cu", "Cu"], "cartesian_positions_angstrom": [[1.134, 3.695, -16.17], [1.134, 9.828, -16.17], [2.568, 5.74, -16.122], [-1.768, 5.74, -16.122], [-0.307, 1.641, -16.099], [-0.307, 7.773, -16.099], [-2.489, 7.79, -14.871], [1.847, 7.79, -14.871], [-1.033, 3.696, -14.875], [-1.033, 9.828, -14.875], [0.4, 5.705, -14.837], [-3.936, 5.705, -14.837], [1.15, 3.67, -13.6], [1.15, 9.802, -13.6], [-1.762, 5.706, -13.539], [2.574, 5.706, -13.539], [-0.331, 1.657, -13.503], [-0.331, 7.789, -13.503], [0.369, 11.722, -12.237], [0.369, 5.59, -12.237], [-2.449, 7.87, -11.974], [1.887, 7.869, -11.974], [-0.01, 10.748, -9.778], [-0.01, 4.616, -9.777], [2.161, 3.082, -9.675], [-2.175, 3.082, -9.675], [-0.001, 12.26, -7.591], [-0.001, 6.128, -7.591], [2.168, 7.653, -7.559], [-2.168, 7.653, -7.559], [0.0, 10.731, -5.42], [0.0, 4.599, -5.42], [-2.168, 9.198, -5.42], [-2.168, 3.066, -5.42], [-2.168, 7.665, -3.252], [2.168, 7.665, -3.252], [0.0, 0.0, -3.252], [0.0, 6.132, -3.252], [0.0, 10.731, -1.084], [0.0, 4.599, -1.084], [-2.168, 9.198, -1.084], [-2.168, 3.066, -1.084], [-2.168, 7.665, 1.084], [2.168, 7.665, 1.084], [-4.336, 6.132, 1.084], [0.0, 6.132, 1.084], [0.0, 10.731, 3.252], [0.0, 4.599, 3.252], [2.168, 3.066, 3.252], [-2.168, 3.066, 3.252], [-2.168, 7.665, 5.42], [2.168, 7.665, 5.42], [-4.336, 6.132, 5.42], [0.0, 6.132, 5.42], [-0.004, 10.725, 7.56], [-0.004, 4.593, 7.56], [2.163, 9.201, 7.582], [-2.173, 9.201, 7.582], [-0.018, 6.168, 9.671], [4.318, 6.168, 9.672], [-2.19, 7.698, 9.765], [2.146, 7.698, 9.764], [-0.259, 10.946, 11.97], [-0.259, 4.814, 11.97], [2.573, 8.653, 12.219], [-1.764, 8.653, 12.219], [-2.484, 4.703, 13.49], [1.852, 4.703, 13.49], [0.423, 8.751, 13.509], [0.423, 2.619, 13.509], [3.324, 6.734, 13.582], [-1.012, 6.734, 13.582], [-3.195, 6.735, 14.845], [-1.764, 8.752, 14.818], [-1.764, 2.619, 14.818], [1.141, 6.735, 14.846], [-0.312, 10.838, 14.848], [-0.312, 4.705, 14.848], [-2.473, 4.681, 16.081], [1.863, 4.681, 16.081], [0.398, 8.775, 16.096], [0.398, 2.643, 16.096], [3.298, 6.731, 16.14], [-1.038, 6.731, 16.14], [-0.306, 4.673, 17.394], [1.126, 6.726, 17.393], [-1.772, 8.783, 17.389], [-1.772, 2.651, 17.389], [-0.306, 10.806, 17.394], [-3.21, 6.726, 17.393], [-1.045, 6.73, 18.684], [0.402, 8.76, 18.675], [1.852, 4.688, 18.668], [-2.484, 4.688, 18.668], [3.291, 6.73, 18.684], [0.402, 2.628, 18.675], [-1.764, 8.772, 19.967], [-0.325, 10.812, 19.943], [1.12, 6.715, 19.961], [-3.216, 6.715, 19.961], [-1.764, 2.64, 19.967], [-0.325, 4.68, 19.943], [1.847, 4.669, 21.238], [3.274, 6.727, 21.245], [0.406, 8.759, 21.24], [0.406, 2.626, 21.24], [-2.49, 4.669, 21.238], [-1.062, 6.727, 21.245]]}}, {"contact_face": "(110)", "contact_strains_percent": [-1.0, -1.0], "area_angstrom2": 79.8, "formula": "Cu89Ga37Sb36", "electron_barrier_eV": 0.35, "hole_barrier_eV": 0.18, "interface_energy_J_per_m2": 0.97, "k_mesh": [4, 4, 1], "largest_force_eV_per_angstrom": 0.032, "relaxation_settled": true, "thickest_mixed_layer_angstrom": 1.4, "contact_atoms": 89, "contact_atoms_over_3.6_angstrom_from_the_semiconductors": 50, "structure_from_the_learned_potential": {"lattice_angstrom": [[4.336, 6.132, 0.0], [-8.672, 6.132, 0.0], [2.623, 0.333, 38.569]], "species": ["Cu", "Cu", "Cu", "Cu", "Cu", "Cu", "Cu", "Cu", "Cu", "Cu", "Cu", "Cu", "Cu", "Cu", "Cu", "Cu", "Cu", "Cu", "Cu", "Cu", "Cu", "Cu", "Ga", "Cu", "Cu", "Cu", "Sb", "Cu", "Ga", "Ga", "Sb", "Ga", "Sb", "Ga", "Sb", "Sb", "Sb", "Ga", "Ga", "Sb", "Sb", "Ga", "Ga", "Ga", "Sb", "Sb", "Sb", "Sb", "Ga", "Ga", "Ga", "Sb", "Sb", "Sb", "Ga", "Ga", "Ga", "Sb", "Sb", "Sb", "Ga", "Ga", "Ga", "Sb", "Sb", "Sb", "Ga", "Ga", "Ga", "Sb", "Sb", "Sb", "Ga", "Ga", "Ga", "Sb", "Sb", "Sb", "Ga", "Ga", "Ga", "Sb", "Sb", "Ga", "Ga", "Ga", "Sb", "Ga", "Ga", "Sb", "Sb", "Ga", "Sb", "Sb", "Sb", "Cu", "Cu", "Ga", "Ga", "Sb", "Cu", "Cu", "Cu", "Cu", "Cu", "Cu", "Ga", "Cu", "Cu", "Cu", "Cu", "Cu", "Cu", "Cu", "Cu", "Cu", "Cu", "Cu", "Cu", "Cu", "Cu", "Cu", "Cu", "Cu", "Cu", "Cu", "Cu", "Cu", "Cu", "Cu", "Cu", "Cu", "Cu", "Cu", "Cu", "Cu", "Cu", "Cu", "Cu", "Cu", "Cu", "Cu", "Cu", "Cu", "Cu", "Cu", "Cu", "Cu", "Cu", "Cu", "Cu", "Cu", "Cu", "Cu", "Cu", "Cu", "Cu", "Cu", "Cu", "Cu", "Cu", "Cu"], "cartesian_positions_angstrom": [[-5.152, 3.741, -16.208], [-6.6, 7.811, -16.178], [-1.765, 6.452, -16.178], [-4.184, 7.147, -16.173], [-2.74, 3.075, -16.169], [-3.225, 10.545, -16.159], [3.034, 5.094, -16.138], [0.661, 5.788, -16.156], [-0.308, 2.365, -16.113], [-5.86, 5.796, -14.954], [-2.517, 8.493, -14.938], [-3.471, 5.113, -14.92], [-1.015, 4.401, -14.908], [-0.087, 7.871, -14.909], [-4.951, 9.166, -14.882], [2.352, 7.198, -14.881], [-8.257, 6.439, -14.841], [1.347, 3.667, -14.771], [-5.143, 3.773, -13.67], [3.014, 5.08, -13.622], [-1.763, 6.427, -13.623], [-3.268, 10.488, -13.601], [0.668, 5.88, -13.607], [-2.696, 3.114, -13.597], [-4.232, 7.233, -13.551], [-0.27, 2.325, -13.428], [-6.414, 8.451, -12.494], [-5.966, 5.849, -12.486], [-3.578, 5.15, -12.323], [-1.02, 4.481, -12.275], [-2.314, 8.443, -12.191], [-8.371, 6.209, -12.107], [2.173, 7.441, -11.809], [-6.423, 9.33, -9.909], [-0.068, 4.489, -9.78], [-4.291, 10.939, -9.763], [-4.256, 4.605, -9.758], [-2.181, 9.357, -9.683], [-2.194, 2.918, -9.56], [-6.467, 7.746, -7.683], [-2.174, 7.69, -7.62], [-0.064, 6.097, -7.617], [-4.334, 6.164, -7.59], [-8.61, 6.183, -7.538], [2.14, 7.543, -7.462], [-4.336, 4.599, -5.42], [-4.336, 10.731, -5.42], [0.0, 4.599, -5.42], [-2.168, 9.198, -5.42], [-6.504, 9.198, -5.42], [-2.168, 3.066, -5.42], [-2.168, 7.665, -3.252], [-6.504, 7.665, -3.252], [-2.168, 1.533, -3.252], [-4.336, 6.132, -3.252], [-4.336, 12.264, -3.252], [0.0, 6.132, -3.252], [-4.336, 4.599, -1.084], [-4.336, 10.731, -1.084], [0.0, 4.599, -1.084], [-2.168, 9.198, -1.084], [-6.504, 9.198, -1.084], [-2.168, 3.066, -1.084], [-2.168, 7.665, 1.084], [-6.504, 7.665, 1.084], [-2.168, 1.533, 1.084], [-4.336, 6.132, 1.084], [4.336, 6.132, 1.084], [0.0, 6.132, 1.084], [-4.336, 4.599, 3.252], [-4.336, 10.731, 3.252], [0.0, 4.599, 3.252], [-2.168, 9.198, 3.252], [-6.504, 9.198, 3.252], [-2.168, 3.066, 3.252], [-2.168, 7.665, 5.42], [-6.504, 7.665, 5.42], [-2.168, 1.533, 5.42], [-4.336, 6.132, 5.42], [4.336, 6.132, 5.42], [0.0, 6.132, 5.42], [0.03, 4.557, 7.499], [-4.363, 4.51, 7.517], [-6.456, 9.223, 7.578], [-2.247, 9.216, 7.605], [-2.164, 3.035, 7.632], [-4.352, 10.828, 7.705], [0.13, 6.219, 9.528], [-4.392, 6.084, 9.585], [-2.175, 7.51, 9.678], [-6.454, 7.708, 9.762], [-0.028, 0.105, 9.98], [-2.16, 1.76, 10.005], [0.094, 4.279, 11.396], [-4.778, 4.777, 11.909], [-2.344, 3.787, 12.088], [0.828, 6.834, 12.129], [-6.297, 8.817, 12.202], [-1.742, 7.603, 12.278], [-4.393, 11.033, 12.418], [-2.332, 9.692, 13.408], [1.709, 4.769, 13.402], [0.126, 8.838, 13.436], [-0.844, 5.494, 13.457], [-5.639, 6.763, 13.487], [0.636, 1.288, 13.517], [-1.77, 1.924, 13.527], [-3.238, 6.091, 13.514], [-3.946, 8.203, 14.678], [-0.084, 3.403, 14.686], [-6.36, 8.812, 14.729], [3.286, 6.056, 14.739], [-1.577, 7.531, 14.736], [0.848, 6.776, 14.743], [-2.495, 4.054, 14.743], [-4.927, 4.74, 14.8], [-7.354, 5.426, 14.812], [1.576, 4.731, 15.992], [-0.844, 5.438, 16.0], [-5.634, 6.808, 16.024], [-2.281, 9.52, 16.029], [0.14, 8.829, 16.027], [-3.233, 6.131, 16.025], [-4.696, 10.166, 16.043], [-1.778, 2.011, 16.052], [0.611, 1.352, 16.053], [-1.546, 7.478, 17.301], [-2.521, 4.068, 17.289], [0.858, 6.779, 17.29], [-3.96, 8.157, 17.29], [-4.924, 4.757, 17.308], [-6.375, 8.838, 17.307], [-7.335, 5.433, 17.312], [-0.112, 3.401, 17.292], [3.263, 6.092, 17.293], [-3.241, 6.119, 18.57], [0.134, 8.836, 18.569], [-0.832, 5.432, 18.558], [-5.653, 6.798, 18.586], [-2.275, 9.521, 18.582], [0.609, 1.346, 18.586], [-4.685, 10.198, 18.602], [-1.794, 2.02, 18.577], [1.576, 4.745, 18.574], [-4.932, 4.75, 19.856], [-1.556, 7.48, 19.846], [-2.518, 4.071, 19.83], [-7.34, 5.433, 19.87], [-3.968, 8.162, 19.847], [3.264, 6.108, 19.853], [-6.372, 8.838, 19.87], [0.854, 6.79, 19.842], [-0.108, 3.39, 19.853], [-2.283, 9.522, 21.142], [-3.248, 6.116, 21.107], [0.132, 8.834, 21.11], [-4.691, 10.2, 21.172], [-5.66, 6.79, 21.152], [1.585, 4.747, 21.126], [0.616, 1.354, 21.135], [-0.834, 5.439, 21.099], [-1.795, 2.022, 21.112]]}, "structure_relaxed_in_r2scan": {"lattice_angstrom": [[4.336, 6.132, 0.0], [-8.672, 6.132, 0.0], [2.638, 0.326, 38.607]], "species": ["Cu", "Cu", "Cu", "Cu", "Cu", "Cu", "Cu", "Cu", "Cu", "Cu", "Cu", "Cu", "Cu", "Cu", "Cu", "Cu", "Cu", "Cu", "Cu", "Cu", "Cu", "Cu", "Ga", "Cu", "Cu", "Cu", "Sb", "Cu", "Ga", "Ga", "Sb", "Ga", "Sb", "Ga", "Sb", "Sb", "Sb", "Ga", "Ga", "Sb", "Sb", "Ga", "Ga", "Ga", "Sb", "Sb", "Sb", "Sb", "Ga", "Ga", "Ga", "Sb", "Sb", "Sb", "Ga", "Ga", "Ga", "Sb", "Sb", "Sb", "Ga", "Ga", "Ga", "Sb", "Sb", "Sb", "Ga", "Ga", "Ga", "Sb", "Sb", "Sb", "Ga", "Ga", "Ga", "Sb", "Sb", "Sb", "Ga", "Ga", "Ga", "Sb", "Sb", "Ga", "Ga", "Ga", "Sb", "Ga", "Ga", "Sb", "Sb", "Ga", "Sb", "Sb", "Sb", "Cu", "Cu", "Ga", "Ga", "Sb", "Cu", "Cu", "Cu", "Cu", "Cu", "Cu", "Ga", "Cu", "Cu", "Cu", "Cu", "Cu", "Cu", "Cu", "Cu", "Cu", "Cu", "Cu", "Cu", "Cu", "Cu", "Cu", "Cu", "Cu", "Cu", "Cu", "Cu", "Cu", "Cu", "Cu", "Cu", "Cu", "Cu", "Cu", "Cu", "Cu", "Cu", "Cu", "Cu", "Cu", "Cu", "Cu", "Cu", "Cu", "Cu", "Cu", "Cu", "Cu", "Cu", "Cu", "Cu", "Cu", "Cu", "Cu", "Cu", "Cu", "Cu", "Cu", "Cu", "Cu", "Cu", "Cu"], "cartesian_positions_angstrom": [[-5.155, 3.739, -16.231], [-6.598, 7.814, -16.179], [-1.768, 6.456, -16.189], [-4.178, 7.141, -16.187], [-2.746, 3.085, -16.177], [-3.226, 10.542, -16.178], [3.028, 5.094, -16.151], [0.661, 5.798, -16.172], [-0.304, 2.375, -16.113], [-5.862, 5.792, -14.976], [-2.517, 8.494, -14.963], [-3.47, 5.109, -14.925], [-1.014, 4.413, -14.91], [-0.088, 7.88, -14.927], [-4.951, 9.168, -14.89], [2.354, 7.204, -14.917], [-8.258, 6.438, -14.853], [1.355, 3.675, -14.755], [-5.143, 3.765, -13.674], [3.032, 5.103, -13.636], [-1.767, 6.45, -13.614], [-3.26, 10.49, -13.614], [0.68, 5.91, -13.59], [-2.694, 3.098, -13.588], [-4.242, 7.236, -13.555], [-0.284, 2.322, -13.426], [-6.435, 8.419, -12.484], [-5.957, 5.839, -12.491], [-3.567, 5.144, -12.311], [-1.008, 4.507, -12.282], [-2.345, 8.458, -12.174], [-8.362, 6.229, -12.092], [2.179, 7.424, -11.767], [-6.432, 9.308, -9.903], [-0.072, 4.473, -9.778], [-4.294, 10.931, -9.76], [-4.249, 4.599, -9.737], [-2.175, 9.347, -9.652], [-2.199, 2.915, -9.52], [-6.466, 7.747, -7.674], [-2.179, 7.683, -7.597], [-0.074, 6.084, -7.614], [-4.342, 6.158, -7.578], [-8.61, 6.179, -7.536], [2.135, 7.525, -7.443], [-4.336, 4.599, -5.42], [-4.336, 10.731, -5.42], [0.0, 4.599, -5.42], [-2.168, 9.198, -5.42], [-6.504, 9.198, -5.42], [-2.168, 3.066, -5.42], [-2.168, 7.665, -3.252], [-6.504, 7.665, -3.252], [-2.168, 1.533, -3.252], [-4.336, 6.132, -3.252], [-4.336, 12.264, -3.252], [0.0, 6.132, -3.252], [-4.336, 4.599, -1.084], [-4.336, 10.731, -1.084], [0.0, 4.599, -1.084], [-2.168, 9.198, -1.084], [-6.504, 9.198, -1.084], [-2.168, 3.066, -1.084], [-2.168, 7.665, 1.084], [-6.504, 7.665, 1.084], [-2.168, 1.533, 1.084], [-4.336, 6.132, 1.084], [4.336, 6.132, 1.084], [0.0, 6.132, 1.084], [-4.336, 4.599, 3.252], [-4.336, 10.731, 3.252], [0.0, 4.599, 3.252], [-2.168, 9.198, 3.252], [-6.504, 9.198, 3.252], [-2.168, 3.066, 3.252], [-2.168, 7.665, 5.42], [-6.504, 7.665, 5.42], [-2.168, 1.533, 5.42], [-4.336, 6.132, 5.42], [4.336, 6.132, 5.42], [0.0, 6.132, 5.42], [0.041, 4.576, 7.509], [-4.358, 4.511, 7.505], [-6.452, 9.225, 7.574], [-2.252, 9.228, 7.585], [-2.154, 3.045, 7.624], [-4.353, 10.844, 7.699], [0.126, 6.249, 9.531], [-4.374, 6.083, 9.571], [-2.171, 7.543, 9.656], [-6.449, 7.708, 9.753], [-0.022, 0.089, 9.991], [-2.14, 1.767, 10.001], [0.083, 4.275, 11.35], [-4.836, 4.772, 11.893], [-2.381, 3.788, 12.045], [0.806, 6.839, 12.124], [-6.313, 8.828, 12.189], [-1.725, 7.601, 12.265], [-4.4, 10.98, 12.397], [-2.355, 9.669, 13.413], [1.687, 4.773, 13.388], [0.114, 8.855, 13.443], [-0.852, 5.467, 13.426], [-5.633, 6.759, 13.488], [0.647, 1.287, 13.51], [-1.767, 1.899, 13.474], [-3.248, 6.066, 13.497], [-3.947, 8.188, 14.696], [-0.093, 3.393, 14.699], [-6.361, 8.804, 14.734], [3.29, 6.048, 14.72], [-1.585, 7.507, 14.731], [0.836, 6.766, 14.725], [-2.498, 4.048, 14.739], [-4.931, 4.74, 14.811], [-7.351, 5.422, 14.817], [1.583, 4.733, 15.977], [-0.844, 5.435, 15.991], [-5.635, 6.806, 16.036], [-2.275, 9.507, 16.025], [0.138, 8.818, 16.026], [-3.228, 6.116, 16.034], [-4.692, 10.164, 16.045], [-1.778, 2.008, 16.045], [0.607, 1.344, 16.057], [-1.54, 7.473, 17.309], [-2.521, 4.05, 17.297], [0.862, 6.777, 17.294], [-3.954, 8.15, 17.295], [-4.921, 4.748, 17.318], [-6.372, 8.84, 17.312], [-7.331, 5.429, 17.312], [-0.104, 3.404, 17.298], [3.261, 6.091, 17.295], [-3.234, 6.113, 18.578], [0.139, 8.829, 18.586], [-0.829, 5.431, 18.558], [-5.65, 6.8, 18.601], [-2.274, 9.522, 18.592], [0.612, 1.338, 18.59], [-4.677, 10.197, 18.604], [-1.785, 2.013, 18.581], [1.58, 4.739, 18.581], [-4.923, 4.754, 19.871], [-1.553, 7.48, 19.86], [-2.506, 4.07, 19.842], [-7.331, 5.431, 19.892], [-3.964, 8.162, 19.868], [3.276, 6.097, 19.879], [-6.362, 8.838, 19.882], [0.861, 6.775, 19.856], [-0.104, 3.382, 19.865], [-2.274, 9.517, 21.168], [-3.238, 6.118, 21.126], [0.144, 8.829, 21.116], [-4.683, 10.19, 21.204], [-5.652, 6.792, 21.182], [1.592, 4.738, 21.153], [0.633, 1.364, 21.152], [-0.822, 5.433, 21.114], [-1.787, 2.014, 21.118]]}}, {"contact_face": "(311)", "contact_strains_percent": [3.4, -3.0], "area_angstrom2": 53.2, "formula": "Cu57Ga26Sb26", "electron_barrier_eV": 0.39, "hole_barrier_eV": 0.15, "interface_energy_J_per_m2": 0.88, "k_mesh": [4, 4, 1], "largest_force_eV_per_angstrom": 0.025, "relaxation_settled": true, "thickest_mixed_layer_angstrom": 2.2, "contact_atoms": 57, "contact_atoms_over_3.6_angstrom_from_the_semiconductors": 29, "structure_from_the_learned_potential": {"lattice_angstrom": [[4.336, 6.132, 0.0], [-4.336, 6.132, 0.0], [0.155, 4.846, 39.874]], "species": ["Cu", "Cu", "Cu", "Cu", "Cu", "Cu", "Cu", "Cu", "Cu", "Cu", "Cu", "Cu", "Cu", "Cu", "Cu", "Cu", "Cu", "Ga", "Ga", "Cu", "Sb", "Sb", "Sb", "Sb", "Ga", "Ga", "Ga", "Ga", "Sb", "Sb", "Sb", "Sb", "Ga", "Ga", "Sb", "Sb", "Ga", "Ga", "Sb", "Sb", "Ga", "Ga", "Sb", "Sb", "Ga", "Ga", "Sb", "Sb", "Ga", "Ga", "Sb", "Sb", "Ga", "Ga", "Sb", "Sb", "Ga", "Ga", "Sb", "Sb", "Ga", "Ga", "Ga", "Ga", "Sb", "Sb", "Sb", "Sb", "Cu", "Cu", "Ga", "Cu", "Cu", "Cu", "Cu", "Ga", "Cu", "Cu", "Cu", "Cu", "Cu", "Cu", "Cu", "Cu", "Cu", "Cu", "Cu", "Cu", "Cu", "Cu", "Cu", "Cu", "Cu", "Cu", "Cu", "Cu", "Cu", "Cu", "Cu", "Cu", "Cu", "Cu", "Cu", "Cu", "Cu", "Cu", "Cu", "Cu", "Cu"], "cartesian_positions_angstrom": [[-0.601, 8.964, -18.318], [3.712, 5.31, -18.292], [-0.605, 6.53, -18.282], [-0.598, 4.065, -18.25], [-0.555, 1.616, -18.203], [-2.593, 5.316, -17.249], [1.752, 4.061, -17.209], [1.745, 6.532, -17.194], [1.782, 8.98, -17.18], [-2.563, 7.794, -17.118], [-0.252, 10.147, -16.232], [-0.229, 5.341, -16.117], [-0.196, 7.765, -16.09], [-0.178, 2.835, -16.005], [-0.216, 0.353, -16.003], [2.094, 5.287, -15.079], [-2.203, 4.113, -15.048], [-2.186, 6.577, -15.018], [2.165, 7.754, -14.924], [-2.058, 8.967, -14.571], [-0.041, 10.808, -13.797], [0.101, 4.25, -13.745], [-2.119, 7.755, -12.144], [2.126, 7.724, -12.087], [0.004, 6.158, -11.8], [-0.002, 0.202, -11.718], [2.15, 9.222, -9.848], [-2.14, 9.216, -9.846], [0.008, 10.775, -9.699], [0.003, 4.581, -9.7], [2.161, 7.69, -7.634], [-2.156, 7.688, -7.631], [0.004, 6.143, -7.563], [0.001, 0.035, -7.548], [0.0, 10.731, -5.42], [0.0, 4.599, -5.42], [-2.168, 9.198, -5.42], [-2.168, 3.066, -5.42], [-2.168, 7.665, -3.252], [2.168, 7.665, -3.252], [0.0, 0.0, -3.252], [0.0, 6.132, -3.252], [0.0, 10.731, -1.084], [0.0, 4.599, -1.084], [-2.168, 9.198, -1.084], [-2.168, 3.066, -1.084], [-2.168, 7.665, 1.084], [2.168, 7.665, 1.084], [-4.336, 6.132, 1.084], [0.0, 6.132, 1.084], [0.0, 10.731, 3.252], [0.0, 4.599, 3.252], [2.168, 3.066, 3.252], [-2.168, 3.066, 3.252], [-2.168, 7.665, 5.42], [2.168, 7.665, 5.42], [-4.336, 6.132, 5.42], [0.0, 6.132, 5.42], [-0.003, 4.57, 7.532], [-0.001, 10.688, 7.544], [2.17, 9.173, 7.639], [-2.171, 9.162, 7.656], [-0.011, 6.289, 9.503], [0.002, 12.231, 9.663], [2.21, 7.704, 9.903], [-2.245, 7.744, 9.977], [0.046, 10.427, 11.666], [0.076, 4.769, 11.708], [-0.077, 7.742, 11.73], [-2.196, 8.932, 12.485], [2.255, 7.695, 12.839], [-1.954, 6.493, 12.892], [-2.017, 4.039, 12.99], [2.354, 5.218, 13.001], [0.352, 6.448, 13.935], [0.452, 1.56, 13.961], [0.315, 8.922, 13.977], [0.377, 11.413, 14.054], [0.387, 3.962, 14.112], [-1.594, 7.707, 15.064], [-1.615, 2.784, 15.097], [2.737, 6.465, 15.11], [2.718, 3.996, 15.13], [-1.609, 5.256, 15.148], [0.732, 7.689, 16.147], [0.741, 10.136, 16.181], [0.752, 5.253, 16.192], [-3.584, 6.467, 16.218], [0.746, 2.78, 16.236], [-1.229, 4.022, 17.281], [3.084, 7.692, 17.267], [3.113, 5.231, 17.28], [-1.229, 8.908, 17.28], [-1.228, 6.479, 17.282], [1.124, 8.916, 18.343], [1.126, 6.472, 18.346], [1.138, 4.024, 18.372], [1.135, 1.557, 18.373], [-3.197, 5.231, 18.367], [-0.828, 7.69, 19.465], [-0.834, 5.25, 19.449], [-0.846, 2.791, 19.419], [3.499, 6.461, 19.422], [-0.842, 10.138, 19.443], [-2.782, 6.464, 20.53], [1.514, 10.14, 20.516], [1.532, 7.692, 20.513], [1.529, 5.26, 20.523], [1.519, 2.786, 20.513]]}, "structure_relaxed_in_r2scan": {"lattice_angstrom": [[4.336, 6.132, 0.0], [-4.336, 6.132, 0.0], [0.101, 4.859, 39.871]], "species": ["Cu", "Cu", "Cu", "Cu", "Cu", "Cu", "Cu", "Cu", "Cu", "Cu", "Cu", "Cu", "Cu", "Cu", "Cu", "Cu", "Cu", "Ga", "Ga", "Cu", "Sb", "Sb", "Sb", "Sb", "Ga", "Ga", "Ga", "Ga", "Sb", "Sb", "Sb", "Sb", "Ga", "Ga", "Sb", "Sb", "Ga", "Ga", "Sb", "Sb", "Ga", "Ga", "Sb", "Sb", "Ga", "Ga", "Sb", "Sb", "Ga", "Ga", "Sb", "Sb", "Ga", "Ga", "Sb", "Sb", "Ga", "Ga", "Sb", "Sb", "Ga", "Ga", "Ga", "Ga", "Sb", "Sb", "Sb", "Sb", "Cu", "Cu", "Ga", "Cu", "Cu", "Cu", "Cu", "Ga", "Cu", "Cu", "Cu", "Cu", "Cu", "Cu", "Cu", "Cu", "Cu", "Cu", "Cu", "Cu", "Cu", "Cu", "Cu", "Cu", "Cu", "Cu", "Cu", "Cu", "Cu", "Cu", "Cu", "Cu", "Cu", "Cu", "Cu", "Cu", "Cu", "Cu", "Cu", "Cu", "Cu"], "cartesian_positions_angstrom": [[-0.58, 8.957, -18.304], [3.739, 5.296, -18.285], [-0.581, 6.516, -18.278], [-0.573, 4.057, -18.242], [-0.522, 1.603, -18.195], [-2.583, 5.309, -17.236], [1.758, 4.049, -17.181], [1.752, 6.517, -17.183], [1.794, 8.976, -17.166], [-2.557, 7.797, -17.106], [-0.262, 10.131, -16.199], [-0.238, 5.331, -16.094], [-0.214, 7.752, -16.095], [-0.18, 2.83, -15.988], [-0.241, 0.337, -16.01], [2.079, 5.277, -15.05], [-2.22, 4.116, -15.025], [-2.235, 6.577, -15.029], [2.144, 7.755, -14.94], [-2.076, 8.958, -14.557], [-0.064, 10.791, -13.747], [0.088, 4.222, -13.705], [-2.111, 7.746, -12.116], [2.112, 7.73, -12.086], [0.006, 6.153, -11.804], [-0.007, 0.232, -11.705], [2.143, 9.226, -9.847], [-2.141, 9.222, -9.838], [0.003, 10.788, -9.699], [0.0, 4.585, -9.701], [2.158, 7.699, -7.634], [-2.154, 7.691, -7.632], [0.005, 6.14, -7.565], [-0.002, 0.037, -7.548], [0.0, 10.731, -5.42], [0.0, 4.599, -5.42], [-2.168, 9.198, -5.42], [-2.168, 3.066, -5.42], [-2.168, 7.665, -3.252], [2.168, 7.665, -3.252], [0.0, 0.0, -3.252], [0.0, 6.132, -3.252], [0.0, 10.731, -1.084], [0.0, 4.599, -1.084], [-2.168, 9.198, -1.084], [-2.168, 3.066, -1.084], [-2.168, 7.665, 1.084], [2.168, 7.665, 1.084], [-4.336, 6.132, 1.084], [0.0, 6.132, 1.084], [0.0, 10.731, 3.252], [0.0, 4.599, 3.252], [2.168, 3.066, 3.252], [-2.168, 3.066, 3.252], [-2.168, 7.665, 5.42], [2.168, 7.665, 5.42], [-4.336, 6.132, 5.42], [0.0, 6.132, 5.42], [0.02, 4.577, 7.523], [0.023, 10.693, 7.535], [2.192, 9.172, 7.643], [-2.151, 9.166, 7.648], [0.029, 6.317, 9.474], [0.027, 12.219, 9.655], [2.264, 7.717, 9.922], [-2.225, 7.733, 9.938], [0.06, 10.409, 11.639], [0.084, 4.804, 11.686], [-0.091, 7.72, 11.712], [-2.183, 8.921, 12.464], [2.268, 7.689, 12.852], [-1.944, 6.489, 12.898], [-1.996, 4.048, 12.985], [2.38, 5.19, 13.002], [0.364, 6.445, 13.924], [0.449, 1.554, 13.937], [0.319, 8.925, 13.958], [0.39, 11.405, 14.036], [0.4, 3.966, 14.096], [-1.597, 7.709, 15.048], [-1.638, 2.79, 15.105], [2.713, 6.447, 15.114], [2.73, 3.988, 15.143], [-1.596, 5.262, 15.142], [0.704, 7.689, 16.144], [0.733, 10.14, 16.185], [0.747, 5.248, 16.198], [-3.594, 6.463, 16.21], [0.728, 2.783, 16.226], [-1.25, 4.02, 17.271], [3.069, 7.69, 17.271], [3.1, 5.235, 17.289], [-1.254, 8.907, 17.277], [-1.247, 6.478, 17.285], [1.109, 8.916, 18.338], [1.116, 6.474, 18.343], [1.121, 4.028, 18.369], [1.123, 1.557, 18.364], [-3.214, 5.234, 18.371], [-0.838, 7.691, 19.476], [-0.851, 5.254, 19.444], [-0.851, 2.798, 19.419], [3.491, 6.467, 19.428], [-0.859, 10.134, 19.443], [-2.8, 6.475, 20.532], [1.494, 10.14, 20.523], [1.516, 7.696, 20.514], [1.508, 5.262, 20.528], [1.502, 2.788, 20.515]]}}, {"contact_face": "(111)", "contact_strains_percent": [-1.0, -3.0], "area_angstrom2": 106.4, "formula": "Cu140Ga48Sb48", "electron_barrier_eV": 0.36, "hole_barrier_eV": 0.17, "interface_energy_J_per_m2": 0.85, "k_mesh": [4, 2, 1], "largest_force_eV_per_angstrom": 0.013, "relaxation_settled": true, "thickest_mixed_layer_angstrom": 0.0, "contact_atoms": 140, "contact_atoms_over_3.6_angstrom_from_the_semiconductors": 100, "structure_from_the_learned_potential": {"lattice_angstrom": [[8.672, 0.0, 0.0], [0.0, 12.264, 0.0], [0.149, -5.517, 40.783]], "species": ["Cu", "Cu", "Cu", "Cu", "Cu", "Cu", "Cu", "Cu", "Cu", "Cu", "Cu", "Cu", "Cu", "Cu", "Cu", "Cu", "Cu", "Cu", "Cu", "Cu", "Cu", "Cu", "Cu", "Cu", "Cu", "Cu", "Cu", "Cu", "Cu", "Cu", "Cu", "Cu", "Cu", "Cu", "Cu", "Cu", "Cu", "Cu", "Cu", "Cu", "Ga", "Ga", "Ga", "Ga", "Sb", "Sb", "Sb", "Sb", "Sb", "Sb", "Sb", "Sb", "Ga", "Ga", "Ga", "Ga", "Ga", "Ga", "Ga", "Ga", "Sb", "Sb", "Sb", "Sb", "Sb", "Sb", "Sb", "Sb", "Ga", "Ga", "Ga", "Ga", "Sb", "Sb", "Sb", "Sb", "Ga", "Ga", "Ga", "Ga", "Sb", "Sb", "Sb", "Sb", "Ga", "Ga", "Ga", "Ga", "Sb", "Sb", "Sb", "Sb", "Ga", "Ga", "Ga", "Ga", "Sb", "Sb", "Sb", "Sb", "Ga", "Ga", "Ga", "Ga", "Sb", "Sb", "Sb", "Sb", "Ga", "Ga", "Ga", "Ga", "Sb", "Sb", "Sb", "Sb", "Ga", "Ga", "Ga", "Ga", "Ga", "Ga", "Ga", "Ga", "Sb", "Sb", "Sb", "Sb", "Sb", "Sb", "Sb", "Sb", "Ga", "Ga", "Ga", "Ga", "Cu", "Cu", "Cu", "Cu", "Cu", "Cu", "Cu", "Cu", "Cu", "Cu", "Cu", "Cu", "Cu", "Cu", "Cu", "Cu", "Cu", "Cu", "Cu", "Cu", "Cu", "Cu", "Cu", "Cu", "Cu", "Cu", "Cu", "Cu", "Cu", "Cu", "Cu", "Cu", "Cu", "Cu", "Cu", "Cu", "Cu", "Cu", "Cu", "Cu", "Cu", "Cu", "Cu", "Cu", "Cu", "Cu", "Cu", "Cu", "Cu", "Cu", "Cu", "Cu", "Cu", "Cu", "Cu", "Cu", "Cu", "Cu", "Cu", "Cu", "Cu", "Cu", "Cu", "Cu", "Cu", "Cu", "Cu", "Cu", "Cu", "Cu", "Cu", "Cu", "Cu", "Cu", "Cu", "Cu", "Cu", "Cu", "Cu", "Cu", "Cu", "Cu", "Cu", "Cu", "Cu", "Cu", "Cu", "Cu", "Cu", "Cu", "Cu", "Cu", "Cu", "Cu", "Cu", "Cu", "Cu", "Cu", "Cu", "Cu"], "cartesian_positions_angstrom": [[6.841, 6.915, -16.252], [2.505, 6.915, -16.252], [4.674, 0.785, -16.244], [0.338, 0.785, -16.244], [6.845, 11.816, -16.232], [0.318, 5.696, -16.226], [2.509, 11.816, -16.232], [4.654, 5.696, -16.226], [2.488, 2.01, -16.224], [6.824, 2.01, -16.224], [0.336, 8.152, -16.222], [4.672, 8.152, -16.222], [4.677, 10.577, -16.199], [2.5, 9.385, -16.205], [0.341, 10.577, -16.199], [6.836, 9.385, -16.204], [0.278, 3.239, -16.164], [6.785, 4.453, -16.158], [4.614, 3.239, -16.164], [2.449, 4.453, -16.158], [3.26, 0.781, -14.192], [7.596, 0.781, -14.192], [5.398, 6.91, -14.191], [1.062, 6.91, -14.191], [7.612, 8.173, -14.19], [3.276, 8.173, -14.191], [1.04, 2.038, -14.172], [5.456, 11.799, -14.175], [5.376, 2.038, -14.172], [1.12, 11.799, -14.175], [7.534, 5.67, -14.155], [3.198, 5.67, -14.155], [3.324, 10.608, -14.065], [7.66, 10.608, -14.064], [0.981, 4.474, -14.04], [5.317, 4.474, -14.04], [7.496, 3.235, -13.996], [3.16, 3.235, -13.996], [1.146, 9.367, -14.021], [5.482, 9.367, -14.021], [4.286, 12.103, -12.048], [8.623, 12.104, -12.047], [0.053, 5.961, -12.04], [4.389, 5.96, -12.04], [2.146, 1.549, -11.89], [6.533, 7.673, -11.898], [2.197, 7.672, -11.899], [6.482, 1.549, -11.89], [4.311, 10.732, -9.78], [8.65, 10.732, -9.78], [0.035, 4.601, -9.769], [4.372, 4.6, -9.769], [2.145, 9.224, -9.737], [6.48, 9.225, -9.739], [2.205, 3.095, -9.725], [6.541, 3.094, -9.724], [4.339, 12.263, -7.598], [0.006, 6.136, -7.594], [4.343, 6.136, -7.594], [8.674, 12.262, -7.598], [2.171, 7.665, -7.588], [2.173, 1.528, -7.586], [6.507, 7.667, -7.589], [6.509, 1.529, -7.585], [0.0, 10.731, -5.42], [0.0, 4.599, -5.42], [4.336, 10.731, -5.42], [4.336, 4.599, -5.42], [2.168, 3.066, -5.42], [2.168, 9.198, -5.42], [6.504, 3.066, -5.42], [6.504, 9.198, -5.42], [2.168, 1.533, -3.252], [2.168, 7.665, -3.252], [6.504, 1.533, -3.252], [6.504, 7.665, -3.252], [4.336, 6.132, -3.252], [4.336, 0.0, -3.252], [0.0, 6.132, -3.252], [0.0, 0.0, -3.252], [4.336, 4.599, -1.084], [4.336, 10.731, -1.084], [0.0, 4.599, -1.084], [0.0, 10.731, -1.084], [6.504, 9.198, -1.084], [6.504, 3.066, -1.084], [2.168, 9.198, -1.084], [2.168, 3.066, -1.084], [6.504, 7.665, 1.084], [6.504, 1.533, 1.084], [2.168, 7.665, 1.084], [2.168, 1.533, 1.084], [0.0, 0.0, 1.084], [0.0, 6.132, 1.084], [4.336, 0.0, 1.084], [4.336, 6.132, 1.084], [0.0, 10.731, 3.252], [0.0, 4.599, 3.252], [4.336, 10.731, 3.252], [4.336, 4.599, 3.252], [2.168, 3.066, 3.252], [2.168, 9.198, 3.252], [6.504, 3.066, 3.252], [6.504, 9.198, 3.252], [2.168, 1.533, 5.42], [2.168, 7.665, 5.42], [6.504, 1.533, 5.42], [6.504, 7.665, 5.42], [4.336, 6.132, 5.42], [4.336, 0.0, 5.42], [0.0, 6.132, 5.42], [0.0, 0.0, 5.42], [4.33, 10.726, 7.584], [8.667, 10.725, 7.586], [4.333, 4.596, 7.587], [8.668, 4.596, 7.586], [2.162, 3.066, 7.595], [6.498, 3.066, 7.595], [2.166, 9.196, 7.599], [6.502, 9.196, 7.599], [4.299, 0.02, 9.731], [8.635, 0.02, 9.731], [4.36, 6.155, 9.735], [0.024, 6.154, 9.734], [2.132, 1.526, 9.77], [6.467, 1.526, 9.77], [6.528, 7.66, 9.779], [2.19, 7.66, 9.779], [4.36, 10.73, 11.893], [0.024, 10.73, 11.893], [4.304, 4.597, 11.892], [8.64, 4.597, 11.892], [2.108, 2.886, 12.038], [6.443, 2.886, 12.038], [2.219, 9.02, 12.052], [6.555, 9.02, 12.053], [3.335, 0.164, 14.003], [7.671, 0.164, 14.003], [5.356, 6.298, 14.016], [1.02, 6.298, 14.017], [1.181, 1.404, 14.04], [5.517, 1.404, 14.039], [3.175, 7.538, 14.066], [7.511, 7.538, 14.066], [3.303, 2.599, 14.152], [7.639, 2.599, 14.152], [1.041, 8.731, 14.176], [5.377, 8.731, 14.177], [1.121, 11.232, 14.178], [5.457, 11.232, 14.178], [3.225, 5.102, 14.183], [7.561, 5.102, 14.183], [1.103, 3.841, 14.185], [5.439, 3.841, 14.185], [7.573, 9.975, 14.197], [3.237, 9.975, 14.197], [4.05, 1.385, 16.159], [8.386, 1.385, 16.159], [1.881, 0.171, 16.169], [6.217, 0.171, 16.169], [1.822, 7.512, 16.199], [4.0, 6.318, 16.199], [6.158, 7.512, 16.199], [8.336, 6.318, 16.199], [6.166, 5.086, 16.213], [1.83, 5.086, 16.213], [8.343, 11.207, 16.231], [4.007, 11.207, 16.231], [3.988, 8.75, 16.235], [8.324, 8.75, 16.235], [6.183, 2.628, 16.22], [1.847, 2.628, 16.22], [6.157, 9.983, 16.25], [1.821, 9.983, 16.25], [8.334, 3.848, 16.243], [3.998, 3.848, 16.243], [0.412, 7.53, 18.302], [4.748, 7.53, 18.302], [2.571, 8.753, 18.309], [0.402, 9.983, 18.328], [6.907, 8.753, 18.309], [4.738, 9.983, 18.328], [2.579, 11.211, 18.318], [0.427, 0.171, 18.278], [6.915, 11.211, 18.318], [4.763, 0.171, 18.278], [2.597, 1.396, 18.268], [0.417, 2.62, 18.298], [6.933, 1.396, 18.268], [4.753, 2.62, 18.298], [2.576, 3.852, 18.315], [0.411, 5.079, 18.301], [6.912, 3.852, 18.315], [4.747, 5.08, 18.301], [2.582, 6.304, 18.295], [6.918, 6.304, 18.296], [1.152, 8.758, 20.4], [5.488, 8.758, 20.4], [3.312, 9.985, 20.413], [1.147, 11.21, 20.407], [7.648, 9.985, 20.413], [5.483, 11.21, 20.407], [3.328, 0.171, 20.383], [1.166, 1.396, 20.372], [7.664, 0.171, 20.383], [5.502, 1.396, 20.372], [3.326, 2.623, 20.383], [1.152, 3.85, 20.393], [7.662, 2.623, 20.383], [5.488, 3.85, 20.392], [3.322, 5.078, 20.392], [1.158, 6.303, 20.386], [7.659, 5.078, 20.393], [5.494, 6.303, 20.386], [3.326, 7.529, 20.386], [7.662, 7.529, 20.386], [1.88, 9.986, 22.512], [6.216, 9.986, 22.513], [4.05, 11.21, 22.515], [1.897, 0.169, 22.475], [8.386, 11.21, 22.515], [6.233, 0.169, 22.475], [4.075, 1.399, 22.456], [1.902, 2.626, 22.473], [8.411, 1.399, 22.456], [6.238, 2.627, 22.473], [4.066, 3.851, 22.481], [1.898, 5.077, 22.48], [8.402, 3.851, 22.482], [6.234, 5.077, 22.48], [4.074, 6.3, 22.479], [1.903, 7.53, 22.465], [8.41, 6.3, 22.479], [6.24, 7.53, 22.465], [4.061, 8.759, 22.477], [8.397, 8.759, 22.477]]}, "structure_relaxed_in_r2scan": {"lattice_angstrom": [[8.672, 0.0, 0.0], [0.0, 12.264, 0.0], [0.138, -5.502, 40.798]], "species": ["Cu", "Cu", "Cu", "Cu", "Cu", "Cu", "Cu", "Cu", "Cu", "Cu", "Cu", "Cu", "Cu", "Cu", "Cu", "Cu", "Cu", "Cu", "Cu", "Cu", "Cu", "Cu", "Cu", "Cu", "Cu", "Cu", "Cu", "Cu", "Cu", "Cu", "Cu", "Cu", "Cu", "Cu", "Cu", "Cu", "Cu", "Cu", "Cu", "Cu", "Ga", "Ga", "Ga", "Ga", "Sb", "Sb", "Sb", "Sb", "Sb", "Sb", "Sb", "Sb", "Ga", "Ga", "Ga", "Ga", "Ga", "Ga", "Ga", "Ga", "Sb", "Sb", "Sb", "Sb", "Sb", "Sb", "Sb", "Sb", "Ga", "Ga", "Ga", "Ga", "Sb", "Sb", "Sb", "Sb", "Ga", "Ga", "Ga", "Ga", "Sb", "Sb", "Sb", "Sb", "Ga", "Ga", "Ga", "Ga", "Sb", "Sb", "Sb", "Sb", "Ga", "Ga", "Ga", "Ga", "Sb", "Sb", "Sb", "Sb", "Ga", "Ga", "Ga", "Ga", "Sb", "Sb", "Sb", "Sb", "Ga", "Ga", "Ga", "Ga", "Sb", "Sb", "Sb", "Sb", "Ga", "Ga", "Ga", "Ga", "Ga", "Ga", "Ga", "Ga", "Sb", "Sb", "Sb", "Sb", "Sb", "Sb", "Sb", "Sb", "Ga", "Ga", "Ga", "Ga", "Cu", "Cu", "Cu", "Cu", "Cu", "Cu", "Cu", "Cu", "Cu", "Cu", "Cu", "Cu", "Cu", "Cu", "Cu", "Cu", "Cu", "Cu", "Cu", "Cu", "Cu", "Cu", "Cu", "Cu", "Cu", "Cu", "Cu", "Cu", "Cu", "Cu", "Cu", "Cu", "Cu", "Cu", "Cu", "Cu", "Cu", "Cu", "Cu", "Cu", "Cu", "Cu", "Cu", "Cu", "Cu", "Cu", "Cu", "Cu", "Cu", "Cu", "Cu", "Cu", "Cu", "Cu", "Cu", "Cu", "Cu", "Cu", "Cu", "Cu", "Cu", "Cu", "Cu", "Cu", "Cu", "Cu", "Cu", "Cu", "Cu", "Cu", "Cu", "Cu", "Cu", "Cu", "Cu", "Cu", "Cu", "Cu", "Cu", "Cu", "Cu", "Cu", "Cu", "Cu", "Cu", "Cu", "Cu", "Cu", "Cu", "Cu", "Cu", "Cu", "Cu", "Cu", "Cu", "Cu", "Cu", "Cu", "Cu", "Cu"], "cartesian_positions_angstrom": [[6.837, 6.914, -16.255], [2.501, 6.914, -16.255], [4.679, 0.782, -16.247], [0.343, 0.782, -16.247], [6.846, 11.814, -16.232], [0.318, 5.696, -16.238], [2.51, 11.814, -16.232], [4.654, 5.696, -16.238], [2.492, 2.001, -16.222], [6.828, 2.001, -16.222], [0.34, 8.152, -16.22], [4.676, 8.152, -16.22], [4.681, 10.57, -16.204], [2.508, 9.384, -16.214], [0.345, 10.57, -16.204], [6.844, 9.384, -16.214], [0.282, 3.236, -16.181], [6.786, 4.449, -16.173], [4.618, 3.236, -16.181], [2.45, 4.449, -16.173], [3.261, 0.778, -14.189], [7.597, 0.778, -14.189], [5.396, 6.904, -14.191], [1.06, 6.904, -14.191], [7.607, 8.175, -14.192], [3.271, 8.175, -14.192], [1.041, 2.048, -14.18], [5.458, 11.79, -14.176], [5.377, 2.048, -14.18], [1.122, 11.79, -14.176], [7.532, 5.662, -14.171], [3.196, 5.662, -14.171], [3.324, 10.603, -14.055], [7.66, 10.603, -14.055], [0.98, 4.473, -14.035], [5.317, 4.473, -14.035], [7.498, 3.232, -14.001], [3.162, 3.232, -14.001], [1.142, 9.363, -14.021], [5.478, 9.363, -14.021], [4.27, 12.085, -12.061], [8.607, 12.086, -12.061], [0.054, 5.955, -12.055], [4.39, 5.955, -12.055], [2.129, 1.554, -11.887], [6.533, 7.685, -11.892], [2.197, 7.685, -11.892], [6.465, 1.554, -11.887], [4.299, 10.741, -9.774], [8.636, 10.741, -9.774], [0.036, 4.608, -9.77], [4.372, 4.608, -9.769], [2.132, 9.232, -9.719], [6.468, 9.233, -9.72], [2.204, 3.101, -9.716], [6.541, 3.1, -9.716], [4.337, 12.269, -7.594], [0.001, 6.138, -7.592], [4.338, 6.139, -7.592], [8.673, 12.269, -7.594], [2.166, 7.665, -7.584], [2.172, 1.532, -7.583], [6.502, 7.666, -7.584], [6.508, 1.531, -7.582], [0.0, 10.731, -5.42], [0.0, 4.599, -5.42], [4.336, 10.731, -5.42], [4.336, 4.599, -5.42], [2.168, 3.066, -5.42], [2.168, 9.198, -5.42], [6.504, 3.066, -5.42], [6.504, 9.198, -5.42], [2.168, 1.533, -3.252], [2.168, 7.665, -3.252], [6.504, 1.533, -3.252], [6.504, 7.665, -3.252], [4.336, 6.132, -3.252], [4.336, 0.0, -3.252], [0.0, 6.132, -3.252], [0.0, 0.0, -3.252], [4.336, 4.599, -1.084], [4.336, 10.731, -1.084], [0.0, 4.599, -1.084], [0.0, 10.731, -1.084], [6.504, 9.198, -1.084], [6.504, 3.066, -1.084], [2.168, 9.198, -1.084], [2.168, 3.066, -1.084], [6.504, 7.665, 1.084], [6.504, 1.533, 1.084], [2.168, 7.665, 1.084], [2.168, 1.533, 1.084], [0.0, 0.0, 1.084], [0.0, 6.132, 1.084], [4.336, 0.0, 1.084], [4.336, 6.132, 1.084], [0.0, 10.731, 3.252], [0.0, 4.599, 3.252], [4.336, 10.731, 3.252], [4.336, 4.599, 3.252], [2.168, 3.066, 3.252], [2.168, 9.198, 3.252], [6.504, 3.066, 3.252], [6.504, 9.198, 3.252], [2.168, 1.533, 5.42], [2.168, 7.665, 5.42], [6.504, 1.533, 5.42], [6.504, 7.665, 5.42], [4.336, 6.132, 5.42], [4.336, 0.0, 5.42], [0.0, 6.132, 5.42], [0.0, 0.0, 5.42], [4.332, 10.723, 7.58], [8.669, 10.723, 7.58], [4.334, 4.592, 7.581], [8.67, 4.592, 7.58], [2.163, 3.066, 7.593], [6.499, 3.066, 7.593], [2.168, 9.197, 7.595], [6.504, 9.197, 7.595], [4.296, 0.019, 9.717], [8.633, 0.019, 9.717], [4.371, 6.156, 9.716], [0.035, 6.155, 9.716], [2.127, 1.526, 9.763], [6.463, 1.526, 9.763], [6.539, 7.663, 9.77], [2.202, 7.663, 9.77], [4.362, 10.731, 11.888], [0.026, 10.731, 11.888], [4.3, 4.6, 11.885], [8.636, 4.6, 11.885], [2.116, 2.871, 12.047], [6.451, 2.871, 12.047], [2.221, 9.0, 12.062], [6.557, 9.0, 12.062], [3.336, 0.164, 14.005], [7.672, 0.164, 14.005], [5.357, 6.3, 14.015], [1.021, 6.3, 14.015], [1.177, 1.405, 14.028], [5.513, 1.405, 14.028], [3.174, 7.539, 14.055], [7.51, 7.539, 14.055], [3.3, 2.59, 14.17], [7.636, 2.59, 14.17], [1.039, 8.726, 14.183], [5.375, 8.726, 14.183], [1.116, 11.243, 14.18], [5.452, 11.243, 14.18], [3.231, 5.111, 14.18], [7.567, 5.111, 14.18], [1.109, 3.841, 14.177], [5.445, 3.841, 14.177], [7.564, 9.981, 14.194], [3.228, 9.981, 14.194], [4.05, 1.383, 16.176], [8.386, 1.383, 16.176], [1.874, 0.174, 16.178], [6.21, 0.174, 16.178], [1.816, 7.512, 16.205], [3.995, 6.325, 16.204], [6.152, 7.512, 16.205], [8.331, 6.325, 16.204], [6.16, 5.088, 16.207], [1.824, 5.088, 16.207], [8.34, 11.204, 16.233], [4.004, 11.204, 16.233], [3.984, 8.75, 16.233], [8.321, 8.75, 16.233], [6.181, 2.632, 16.222], [1.845, 2.632, 16.222], [6.155, 9.986, 16.258], [1.819, 9.986, 16.258], [8.333, 3.853, 16.24], [3.997, 3.853, 16.24], [0.412, 7.532, 18.31], [4.748, 7.532, 18.31], [2.571, 8.752, 18.314], [0.399, 9.984, 18.329], [6.908, 8.752, 18.314], [4.735, 9.984, 18.329], [2.578, 11.215, 18.329], [0.421, 0.17, 18.291], [6.914, 11.215, 18.329], [4.758, 0.17, 18.291], [2.587, 1.399, 18.269], [0.41, 2.62, 18.3], [6.923, 1.399, 18.269], [4.746, 2.62, 18.3], [2.574, 3.856, 18.314], [0.407, 5.083, 18.303], [6.91, 3.856, 18.313], [4.743, 5.083, 18.303], [2.579, 6.306, 18.298], [6.915, 6.306, 18.298], [1.151, 8.762, 20.407], [5.488, 8.762, 20.407], [3.309, 9.99, 20.416], [1.143, 11.208, 20.415], [7.645, 9.99, 20.416], [5.479, 11.208, 20.416], [3.324, 0.183, 20.392], [1.162, 1.397, 20.379], [7.66, 0.183, 20.392], [5.498, 1.397, 20.379], [3.32, 2.628, 20.384], [1.146, 3.855, 20.39], [7.656, 2.628, 20.384], [5.483, 3.855, 20.39], [3.317, 5.079, 20.394], [1.153, 6.31, 20.397], [7.653, 5.079, 20.394], [5.489, 6.31, 20.397], [3.323, 7.529, 20.394], [7.659, 7.529, 20.395], [1.879, 9.991, 22.526], [6.216, 9.991, 22.526], [4.047, 11.216, 22.515], [1.892, 0.175, 22.48], [8.383, 11.216, 22.515], [6.228, 0.175, 22.48], [4.068, 1.41, 22.468], [1.895, 2.633, 22.476], [8.404, 1.41, 22.468], [6.231, 2.633, 22.476], [4.058, 3.858, 22.483], [1.89, 5.082, 22.488], [8.394, 3.858, 22.484], [6.226, 5.082, 22.488], [4.065, 6.304, 22.492], [1.895, 7.538, 22.475], [8.401, 6.304, 22.492], [6.232, 7.538, 22.475], [4.054, 8.764, 22.48], [8.39, 8.764, 22.48]]}}], "notes_on_the_results": {"notes": ["in 1 of its 4 cells the two crystals have mixed, so the interface isn't abrupt: the barrier there is that of the mixed layer found, and not of the contact's own crystal and face, and the interface energy includes the heat of that reaction, as far as this thin cell and short search let it go", "the calculated gap is 0.2 to 0.4 eV narrower than the measured one"]}, "run_times": ["structure search with the learned potential PET-MAD, 7 runs (108 to 236 atoms): 484 to 1,444 s each on 16 vCPUs (AMD EPYC, Intel Xeon).", "r²SCAN relaxation in our DFT code, 3 runs (108 to 162 atoms): 114 to 319 s each on 16 vCPUs (AMD EPYC, Intel Xeon).", "r²SCAN single point in our DFT code (108 atoms): 850 s on 16 vCPUs (AMD EPYC).", "r²SCAN single point in our DFT code, 2 runs (162 to 236 atoms): 232 to 447 s each on 60 vCPUs (AMD EPYC, Intel Xeon).", "r²SCAN single point in our DFT code (109 atoms): 170 s on 16 vCPUs (AMD EPYC).", "r²SCAN relaxation in our DFT code (236 atoms): 721 s on 60 vCPUs (AMD EPYC)."]}